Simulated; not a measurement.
{"material": "amorphous SiO₂/largely crystalline HfO₂ with an oxide layer of 75% Ti and 25% Li", "family": "dipole layers between amorphous silica and largely crystalline hafnia", "design": {"dopant": "Li", "codopant": "Ti", "share": 75}, "added_cations_1e14_per_cm2": {"Li": 1.81, "Ti": 5.44}, "method": "Learned potentials made this structure. NEP89 quenched the two films, and PET-MAD relaxed them, and then, with every mass set to 25 u, melted the middle of the stack at 5000 K, held it at 3200 K for 4.5 ps, cooled it to 1400 K in 9 ps and then to 100 K, and relaxed it. r²SCAN at 500 eV (PAW, Γ point, dipole correction) then relaxed it for up to 12 steps, towards 0.12 eV/Å. Atoms tagged 0 stayed where the potentials put them, and those tagged 2 moved as one body. The undoped stacks' and crystalline oxides' values were calculated beforehand in the DFT code, with the same PAW files. A threshold shift is the vacuum step of a blank, which is the same stack with a layer of HfO₂, less this stack's.", "check_against_measurements": "This method missed its check: for six elements, differences between mean shifts were 0.32 V off, where 0.25 was allowed and predicting no change gives 0.44. That supports a large change's direction, and not its size. The other quantities are unchecked. No measured shift was compared for Li. Measured with Ti alone, in other stacks: about +0.25 V for 1 nm of its oxide (Maeng et al., Applied Physics Letters 96, 082905, 2010).", "limits": "There is no silicon channel, gate metal or fixed charge, and the layer was put at the interface by hand. The potentials have no explicit long-range electrostatics. PET-MAD's energies favour large dipoles more than r²SCAN's do, so it probably exaggerates differences between layers. The slab's free faces can set its gap. The melt's height is fixed by an assumed volume for each oxide, which the added thickness mostly repeats.", "note": "This is one small glass. Its step scatters from glass to glass by 0.6 to 1.2 V, depending on the layer, so only the mean of many is a prediction. A state's shares are as the DFT code divides it among the atoms, and another division would give other shares.", "zero_of_the_shifts": "The blank only adds HfO₂ to HfO₂, which should shift nothing, yet its vacuum step lies 0.26 ± 0.05 V from that of the stack with no layer, for an unknown cause. So the zero of these shifts is unsure by about that much, and those from the blank were mostly more negative than the measured ones.", "threshold_shift_of_all_cells_V": {"mean": -0.454, "standard_error": 0.077, "cells": 128, "mean_from_the_stack_with_no_layer": -0.189}, "r2SCAN": {"vacuum_step_hafnia_less_silica_eV": -0.734, "slab_gap_eV": 3.676, "highest_filled_state_shares": {"Si": 0.0, "O": 0.95, "Hf": 0.04, "Ti": 0.01, "Li": 0.0}, "lowest_empty_state_shares": {"Si": 0.02, "O": 0.21, "Hf": 0.01, "Ti": 0.76, "Li": 0.0}, "threshold_shift_V": 0.113, "largest_force_left_eV_per_angstrom": 0.044, "dopants": {"Li": {"effective_coordination_number": 4.38, "oxygen_bond_angstrom": 2.017, "share_of_its_oxygens_on_Si": 0.78, "share_of_its_oxygens_on_Hf": 0.33}, "Ti": {"effective_coordination_number": 4.69, "oxygen_bond_angstrom": 1.884, "share_of_its_oxygens_on_Si": 0.39, "share_of_its_oxygens_on_Hf": 0.52}}, "Si_O_Si_bridges": 38, "oxygens_on_one_Si": 20, "O_O_bonds": 0}, "structure_from_the_learned_potentials": {"cell_angstrom": [10.5, 10.5, 29.0], "elements": "Si O O Si Si O O O O Si O O O Si O Si O Si O O O O Si O Si Si Si Si O O Si O O O Si Si Si Si O O O O Si O O O Si O O O O O O O O Si O O O O O O O O O Si O Si O Si O Si O O O Hf O O Hf O Hf Hf Hf O O Hf Hf O Hf O O O Hf O Hf O O O O O Hf Hf O O Hf O Hf O O O O O O Hf Hf O O Hf O O O O O Hf O Hf O O O Hf O Hf O O O Hf Hf O O Hf O O O O Ti Li Li Ti O O Ti Ti O O O O O O Ti O O O O O Ti", "tags": "011110101110101011011100011100110011010010000101001111111101111000100001212211212121211222211211112122212211112111122122121122222212211212112121111111111111111111111", "positions_angstrom": [[6.169, 8.598, 8.672], [10.437, 0.106, 12.59], [9.547, 3.176, 9.817], [9.15, 0.798, 11.909], [4.891, 6.745, 11.02], [3.147, 6.063, 6.913], [1.56, 4.236, 11.194], [7.966, 6.501, 6.17], [2.119, 8.704, 10.728], [7.811, 6.316, 11.912], [7.048, 7.903, 17.904], [3.481, 0.656, 8.333], [1.994, 5.658, 13.484], [1.668, 5.991, 7.604], [5.823, 1.892, 12.995], [1.436, 3.488, 6.304], [0.065, 7.71, 14.967], [7.462, 2.839, 16.418], [7.749, 8.847, 8.864], [8.964, 9.423, 16.672], [5.335, 0.987, 10.382], [0.454, 6.701, 11.372], [9.06, 3.06, 6.65], [9.16, 4.525, 7.294], [2.323, 1.757, 8.521], [8.568, 3.375, 11.114], [3.128, 4.023, 10.775], [1.106, 7.551, 10.192], [2.502, 4.258, 5.291], [5.231, 5.897, 5.513], [8.892, 7.942, 9.504], [5.411, 7.844, 9.917], [0.892, 1.212, 9.042], [1.892, 6.64, 9.083], [2.905, 8.82, 12.176], [6.999, 6.604, 16.934], [6.396, 6.218, 6.657], [1.588, 8.155, 14.934], [6.425, 4.864, 7.594], [9.197, 1.808, 7.683], [7.083, 2.81, 10.84], [5.918, 7.503, 7.513], [6.14, 3.351, 7.017], [2.119, 2.193, 6.968], [5.834, 2.175, 8.087], [2.986, 2.939, 9.504], [3.899, 4.96, 5.941], [1.881, 8.371, 13.352], [10.445, 3.09, 5.71], [4.702, 3.563, 6.268], [2.604, 7.01, 15.54], [0.383, 1.831, 14.92], [8.633, 4.924, 11.552], [9.213, 2.399, 12.243], [6.208, 6.101, 11.751], [6.381, 1.48, 11.554], [3.84, 3.389, 12.059], [9.38, 0.617, 10.25], [7.493, 2.953, 6.135], [3.958, 5.465, 10.506], [8.275, 7.445, 10.877], [10.398, 8.571, 9.674], [7.732, 2.752, 18.041], [9.209, 6.753, 8.501], [0.376, 6.528, 6.683], [5.028, 0.92, 8.752], [7.572, 0.381, 11.938], [9.854, 1.72, 9.166], [5.696, 10.062, 8.252], [9.309, 6.097, 7.053], [1.32, 4.409, 7.664], [2.582, 5.434, 14.987], [7.313, 10.069, 21.891], [9.011, 8.606, 19.94], [2.059, 2.334, 23.657], [5.563, 3.705, 22.181], [7.301, 5.386, 18.048], [2.077, 0.866, 19.86], [3.815, 6.289, 23.284], [1.975, 6.102, 19.847], [2.063, 3.704, 22.184], [3.839, 2.009, 19.547], [9.062, 8.956, 22.184], [5.565, 8.605, 20.01], [5.565, 5.144, 23.708], [5.194, 4.598, 17.955], [0.214, 7.171, 19.602], [7.311, 7.544, 21.7], [0.315, 6.29, 23.284], [0.31, 7.542, 21.7], [9.062, 7.585, 23.657], [5.507, 0.767, 19.827], [2.082, 9.874, 18.436], [5.564, 10.394, 23.707], [9.139, 4.472, 18.415], [7.538, 9.149, 14.622], [8.968, 6.038, 19.84], [9.148, 3.368, 20.077], [2.06, 7.584, 23.659], [5.994, 3.479, 16.282], [2.062, 8.954, 22.185], [7.314, 6.29, 23.283], [3.807, 7.542, 21.701], [3.754, 8.522, 18.099], [0.313, 1.041, 23.282], [0.313, 10.068, 21.894], [0.332, 1.935, 19.584], [0.198, 5.738, 18.072], [3.602, 3.295, 17.986], [8.808, 3.781, 16.149], [0.309, 2.292, 21.698], [8.239, 6.581, 15.956], [0.306, 3.212, 17.969], [4.403, 2.957, 13.874], [7.187, 7.06, 19.71], [9.063, 10.394, 23.707], [3.806, 2.292, 21.698], [1.624, 0.474, 14.009], [0.314, 4.82, 21.894], [2.063, 10.393, 23.708], [2.007, 3.417, 20.026], [5.56, 2.335, 23.653], [1.845, 9.647, 15.548], [3.728, 7.183, 19.602], [2.066, 5.142, 23.709], [3.813, 1.041, 23.282], [9.06, 2.335, 23.653], [3.813, 4.819, 21.894], [5.56, 7.585, 23.656], [9.063, 3.706, 22.182], [5.541, 6.214, 16.497], [7.314, 1.042, 23.28], [3.812, 10.068, 21.894], [9.139, 0.781, 19.836], [1.599, 4.544, 15.964], [5.562, 8.956, 22.183], [1.926, 4.613, 18.337], [7.308, 2.294, 21.697], [5.567, 3.338, 19.789], [7.311, 1.663, 19.662], [9.064, 5.144, 23.707], [7.314, 0.038, 18.26], [7.314, 4.821, 21.892], [3.533, 5.815, 17.94], [9.381, 9.811, 18.407], [0.673, 10.16, 10.612], [4.136, 7.403, 16.614], [5.346, 9.849, 18.406], [4.09, 7.706, 12.085], [3.016, 1.782, 14.429], [8.75, 7.832, 14.777], [0.038, 3.482, 15.387], [3.007, 10.382, 12.506], [10.314, 4.317, 13.819], [0.418, 8.543, 18.179], [5.6, 9.758, 16.58], [5.434, 6.024, 19.632], [2.113, 8.681, 20.088], [0.658, 5.19, 12.428], [3.977, 4.698, 14.797], [8.355, 6.788, 13.324], [0.351, 0.485, 18.075], [3.82, 0.492, 18.111], [7.578, 1.431, 15.668], [7.323, 10.178, 16.158]]}, "structure_after_r2SCAN": {"cell_angstrom": [10.5, 10.5, 29.0], "elements": "Si O O Si Si O O O O Si O O O Si O Si O Si O O O O Si O Si Si Si Si O O Si O O O Si Si Si Si O O O O Si O O O Si O O O O O O O O Si O O O O O O O O O Si O Si O Si O Si O O O Hf O O Hf O Hf Hf Hf O O Hf Hf O Hf O O O Hf O Hf O O O O O Hf Hf O O Hf O Hf O O O O O O Hf Hf O O Hf O O O O O Hf O Hf O O O Hf O Hf O O O Hf Hf O O Hf O O O O Ti Li Li Ti O O Ti Ti O O O O O O Ti O O O O O Ti", "tags": "011110101110101011011100011100110011010010000101001111111101111000100001212211212121211222211211112122212211112111122122121122222212211212112121111111111111111111111", "positions_angstrom": [[6.169, 8.598, 8.672], [10.382, -0.027, 12.505], [9.522, 3.159, 9.812], [9.102, 0.702, 11.85], [4.858, 6.723, 11.007], [3.147, 6.063, 6.913], [1.49, 4.217, 11.118], [7.966, 6.501, 6.17], [2.086, 8.649, 10.742], [7.782, 6.256, 11.842], [6.726, 7.471, 17.657], [3.481, 0.656, 8.333], [1.808, 5.569, 13.428], [1.668, 5.991, 7.604], [5.714, 1.781, 12.964], [1.436, 3.488, 6.304], [-0.127, 7.544, 14.826], [7.093, 2.404, 16.044], [7.749, 8.847, 8.864], [8.503, 8.984, 16.338], [5.285, 0.948, 10.373], [0.381, 6.673, 11.327], [9.06, 3.06, 6.65], [9.16, 4.525, 7.294], [2.323, 1.757, 8.521], [8.514, 3.301, 11.09], [3.09, 3.991, 10.815], [1.067, 7.527, 10.178], [2.502, 4.258, 5.291], [5.231, 5.897, 5.513], [8.885, 7.94, 9.499], [5.382, 7.836, 9.909], [0.892, 1.212, 9.042], [1.892, 6.64, 9.083], [2.876, 8.783, 12.171], [6.657, 6.205, 16.643], [6.396, 6.218, 6.657], [1.382, 7.978, 14.914], [6.425, 4.864, 7.594], [9.197, 1.808, 7.683], [7.025, 2.752, 10.842], [5.918, 7.503, 7.513], [6.14, 3.351, 7.017], [2.119, 2.193, 6.968], [5.834, 2.175, 8.087], [2.99, 2.929, 9.509], [3.899, 4.96, 5.941], [1.862, 8.414, 13.414], [10.445, 3.09, 5.71], [4.702, 3.563, 6.268], [2.354, 6.812, 15.509], [0.237, 1.625, 14.729], [8.583, 4.864, 11.451], [9.158, 2.3, 12.198], [6.177, 6.071, 11.72], [6.327, 1.413, 11.546], [3.716, 3.36, 12.14], [9.347, 0.584, 10.194], [7.493, 2.953, 6.135], [3.922, 5.436, 10.524], [8.236, 7.418, 10.842], [10.386, 8.574, 9.656], [7.226, 2.328, 17.676], [9.209, 6.753, 8.501], [0.376, 6.528, 6.683], [5.028, 0.92, 8.752], [7.521, 0.303, 11.887], [9.854, 1.72, 9.166], [5.696, 10.062, 8.252], [9.309, 6.097, 7.053], [1.32, 4.409, 7.664], [2.278, 5.244, 14.953], [6.839, 9.536, 21.585], [8.551, 8.129, 19.667], [1.586, 1.8, 23.351], [5.09, 3.172, 21.876], [6.86, 4.929, 17.705], [1.607, 0.382, 19.498], [3.341, 5.755, 22.978], [1.524, 5.614, 19.566], [1.589, 3.17, 21.878], [3.383, 1.551, 19.232], [8.588, 8.422, 21.878], [5.108, 8.112, 19.707], [5.092, 4.61, 23.402], [4.731, 4.232, 17.573], [-0.23, 6.71, 19.301], [6.838, 7.01, 21.394], [-0.159, 5.757, 22.978], [-0.164, 7.009, 21.394], [8.589, 7.051, 23.351], [5.04, 0.275, 19.562], [1.613, 9.425, 18.064], [5.091, 9.86, 23.401], [8.68, 4.015, 18.13], [7.096, 8.708, 14.358], [8.504, 5.548, 19.557], [8.654, 2.856, 19.753], [1.586, 7.05, 23.353], [5.63, 3.064, 15.769], [1.588, 8.421, 21.88], [6.841, 5.756, 22.978], [3.334, 7.009, 21.395], [3.337, 8.107, 17.825], [-0.161, 0.507, 22.976], [-0.161, 9.534, 21.588], [-0.14, 1.452, 19.263], [-0.265, 5.283, 17.807], [3.195, 2.871, 17.684], [8.413, 3.367, 15.814], [-0.165, 1.758, 21.392], [7.943, 6.202, 15.724], [-0.142, 2.77, 17.658], [4.302, 2.761, 13.967], [6.732, 6.559, 19.424], [8.589, 9.86, 23.402], [3.333, 1.758, 21.392], [1.556, 0.263, 14.004], [-0.159, 4.286, 21.589], [1.59, 9.859, 23.402], [1.554, 2.901, 19.718], [5.086, 1.801, 23.347], [1.598, 9.422, 15.672], [3.268, 6.727, 19.283], [1.592, 4.608, 23.403], [3.34, 0.507, 22.976], [8.586, 1.801, 23.347], [3.34, 4.285, 21.588], [5.087, 7.051, 23.35], [8.59, 3.172, 21.876], [5.17, 5.922, 16.212], [6.84, 0.508, 22.974], [3.338, 9.534, 21.588], [8.643, 0.295, 19.526], [1.217, 4.332, 15.821], [5.089, 8.422, 21.877], [1.489, 4.166, 18.074], [6.835, 1.761, 21.391], [5.145, 2.829, 19.484], [6.812, 1.235, 19.33], [8.59, 4.61, 23.402], [6.82, -0.389, 17.93], [6.84, 4.287, 21.586], [3.082, 5.382, 17.655], [8.877, 9.351, 18.158], [0.692, 10.149, 10.612], [4.097, 7.491, 16.143], [4.875, 9.403, 18.149], [4.054, 7.669, 12.094], [2.947, 1.513, 14.508], [8.527, 7.63, 14.77], [-0.273, 3.237, 15.184], [2.934, 10.356, 12.443], [10.147, 4.156, 13.668], [-0.094, 8.102, 17.881], [5.125, 9.212, 16.271], [4.983, 5.533, 19.288], [1.623, 8.171, 19.743], [0.503, 5.114, 12.322], [3.625, 4.426, 14.886], [8.409, 6.632, 13.233], [-0.171, 0.026, 17.768], [3.39, 0.067, 17.793], [7.199, 0.971, 15.351], [6.83, 9.737, 15.842]]}, "run_times": ["melt and quench of 2 cells with the learned potential PET-MAD, 64 runs (165 atoms): 2,270 to 5,485 s each on 4 vCPUs (AMD EPYC, Intel Xeon).", "r²SCAN relaxation, 128 runs (165 atoms): 124 to 843 s each on 16 vCPUs (AMD EPYC, Intel Xeon).", "HSE06 single point, 4 runs (165 atoms): 485 to 1,230 s each on 16 vCPUs (AMD EPYC, Intel Xeon)."]}